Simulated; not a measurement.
{"formula": "Cu3MnSe4", "space_group": "P-43m", "property": "relaxed structure and formation energy", "method": {"name": "r²SCAN", "program": "dft", "known_error": "On magnetic metals in our tests, it missed measured formation enthalpies by 0.08 eV per atom and volumes by 2% on average. Its competing phases and elements may have used any of our builds. Put on one zero, their energies agreed within 0.13 meV per atom in nine of ten, but about one magnetic run in fifty ended in another state."}, "notes": ["A learned potential took the relaxation's first steps, and DFT finished it. No distortion of lower symmetry was looked for, except any that an order of spins or orbitals brings, so the crystal may be unstable against one.", "The hull is built from a list of measured and predicted phases of these elements, in the same method. Most of those were relaxed by a learned potential and then loosely by DFT, which in a few left the potential's cell as it was.", "In our tests the cohesive energies of 22 transition metals missed by 0.4 eV per atom on average, and a compound carries its elements' errors in proportion.", "The states at the Fermi level are averaged over about 0.1 eV.", "The formation energy is relative to fcc Cu, antiferromagnetic δ-Mn (lower in r²SCAN than its usual form) and trigonal Se.", "Our list of phases has no other structure of this formula, so none was compared.", "Without a U, r²SCAN can turn an insulating sulfide or selenide with moments into a metal, as r²SCAN did GaV₄S₈ in our tests, though most such metals had no gap in HSE06 either.", "r²SCAN can give a metal moments that are too large, or that the real one lacks, and can choose the wrong order."], "caution": "Some of these results are doubtful; see the notes after them.", "values": {"formation_energy_eV_per_atom": -0.363, "energy_above_hull_meV_per_atom": 32, "cohesive_energy_eV_per_atom": 3.49, "band_gap_eV": 0.0, "states_at_fermi_level_per_eV_per_atom": 0.5, "unenhanced_sommerfeld_coefficient_mJ_per_K2_per_mol_of_atoms": 1.18, "density_g_per_cm3": 5.36, "volume_Å3_per_atom": 21.75, "magnetic_order": "ferromagnetic", "kind_of_order_is_decided_in_this_method": false, "net_moment_μB_per_formula_unit": 2.0, "dimensions_of_bonding": 3, "is_polar": false, "nearest_neighbours_Å": {"Mn–Se": 2.36, "Cu–Se": 2.4}, "neighbours": {"Cu": "4 Se at 2.40 Å and 2 Mn at 2.79 Å [CuSe₄ tetrahedron]", "Mn": "4 Se at 2.36 Å and 6 Cu at 2.79 Å [MnSe₄ tetrahedron]", "Se": "1 Mn at 2.36 Å and 3 Cu at 2.40 Å"}, "shortest_distances_of_other_pairs_Å": {"Cu–Cu": 3.95}, "lowest_mixture_of_other_formulas": [{"formula": "CuMn2Se4", "space_group": "Fd-3m", "share_of_atoms": 0.438, "formation_energy_eV_per_atom": -0.651, "structure_is_by_analogy": true}, {"formula": "Cu3Se2", "space_group": "P-42_1m", "share_of_atoms": 0.312, "formation_energy_eV_per_atom": -0.191, "structure_is_from": "the Materials Project"}, {"formula": "CuSe", "space_group": "P-3m1", "share_of_atoms": 0.25, "formation_energy_eV_per_atom": -0.203, "structure_is_from": "our own calculations"}], "energy_above_that_mixture_meV_per_atom": 32}, "structure": {"cell": {"a": 5.583}, "sites": [["Cu", "3c", 0, 0.5, 0.5], ["Mn", "1b", 0.5, 0.5, 0.5], ["Se", "4e", 0.2554, 0.2554, 0.2554]], "relaxed_in": "r²SCAN", "before_relaxation": {"source": "a calculated one, made by putting other elements into a structure from the Materials Project or the Crystallography Open Database and relaxing it with the learned potential PET-OMat", "space_group": "P-43m", "cell": {"a": 5.655}, "sites": [["Cu", "3c", 0, 0.5, 0.5], ["Mn", "1b", 0.5, 0.5, 0.5], ["Se", "4e", 0.2599, 0.2599, 0.2599]]}}, "notes_on_the_results": {"notes": ["Through its 4 Se, Cu shares edges with 2 Mn, and corners with 8 Cu (Cu–Se–Cu 111°). Through its 4 Se, Mn shares edges with 6 Cu.", "The relaxed crystal is itself among the listed phases, one built by analogy with a form of Cu₃VSe₄.", "The magnetic order is undecided, since the lowest states are too close to rank with confidence."]}, "run_times": {"relaxation_and_ground_state": ["The learned potential PET-OMat, first guess at the structure, which DFT may not use (8 atoms): 11 s on 4 vCPUs (AMD EPYC).", "r²SCAN single point, 12 runs (spin-polarised): from 9 s (8 atoms, 54 k-points) to 59 s (16 atoms, 128 k-points, light settings) on 4 vCPUs (AMD EPYC), summing to 4.8 min.", "r²SCAN single point, 3 runs (spin-polarised): from 56 s (32 atoms, 64 k-points, light settings) to 2.6 min (32 atoms, 256 k-points) on 16 vCPUs (AMD EPYC), summing to 4.5 min.", "r²SCAN relaxation, 5 runs (spin-polarised): from 13 s (8 atoms, 256 k-points, 6 steps) to 2.7 min (32 atoms, 64 k-points, 5 steps) on 16 vCPUs (AMD EPYC), summing to 4.3 min.", "r²SCAN single point with band energies, 2 runs (8 atoms, 500 k-points, spin-polarised): 18 s (bands at 21 k-points) and 28 s (bands at 155 k-points) on 16 vCPUs (AMD EPYC).", "Together these used 2.9 vCPU-hours."]}}